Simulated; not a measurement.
{"material": "amorphous SiO₂/largely crystalline HfO₂ with an oxide layer of 75% Zr and 25% Y", "family": "dipole layers between amorphous silica and largely crystalline hafnia", "design": {"dopant": "Y", "codopant": "Zr", "share": 75}, "added_cations_1e14_per_cm2": {"Y": 1.81, "Zr": 5.44}, "method": "Learned potentials made this structure. NEP89 quenched the two films, and PET-MAD relaxed them, and then, with every mass set to 25 u, melted the middle of the stack at 5000 K, held it at 3200 K for 4.5 ps, cooled it to 1400 K in 9 ps and then to 100 K, and relaxed it. r²SCAN at 500 eV (PAW, Γ point, dipole correction) then relaxed it for up to 12 steps, towards 0.12 eV/Å. Atoms tagged 0 stayed where the potentials put them, and those tagged 2 moved as one body. The undoped stacks' and crystalline oxides' values were calculated beforehand in the DFT code, with the same PAW files. A threshold shift is the vacuum step of a blank, which is the same stack with a layer of HfO₂, less this stack's.", "check_against_measurements": "This method missed its check: for six elements, differences between mean shifts were 0.32 V off, where 0.25 was allowed and predicting no change gives 0.44. That supports a large change's direction, and not its size. The other quantities are unchecked. Measured with Y alone, in other stacks: −0.14 V for 0.1 nm of its oxide, and −0.22 V for 0.7 nm (Zheng et al., IEEE Transactions on Electron Devices, 2022). No measured shift was compared for Zr.", "limits": "There is no silicon channel, gate metal or fixed charge, and the layer was put at the interface by hand. The potentials have no explicit long-range electrostatics. PET-MAD's energies favour large dipoles more than r²SCAN's do, so it probably exaggerates differences between layers. The slab's free faces can set its gap. The melt's height is fixed by an assumed volume for each oxide, which the added thickness mostly repeats.", "note": "This is one small glass. Its step scatters from glass to glass by 0.6 to 1.2 V, depending on the layer, so only the mean of many is a prediction. A state's shares are as the DFT code divides it among the atoms, and another division would give other shares.", "zero_of_the_shifts": "The blank only adds HfO₂ to HfO₂, which should shift nothing, yet its vacuum step lies 0.26 ± 0.05 V from that of the stack with no layer, for an unknown cause. So the zero of these shifts is unsure by about that much, and those from the blank were mostly more negative than the measured ones. This layer's mean shift is negative from the blank and positive from the stack with no layer, so the calculation doesn't show which way it moves a threshold.", "threshold_shift_of_all_cells_V": {"mean": -0.12, "standard_error": 0.061, "cells": 127, "mean_from_the_stack_with_no_layer": 0.141}, "r2SCAN": {"vacuum_step_hafnia_less_silica_eV": -0.415, "slab_gap_eV": 3.261, "highest_filled_state_shares": {"Si": 0.0, "O": 0.96, "Hf": 0.04, "Zr": 0.0, "Y": 0.0}, "lowest_empty_state_shares": {"Si": 0.0, "O": 0.33, "Hf": 0.09, "Zr": 0.58, "Y": 0.0}, "threshold_shift_V": -1.606, "largest_force_left_eV_per_angstrom": 0.11, "dopants": {"Y": {"effective_coordination_number": 4.56, "oxygen_bond_angstrom": 2.22, "share_of_its_oxygens_on_Si": 0.6, "share_of_its_oxygens_on_Hf": 0.5}, "Zr": {"effective_coordination_number": 5.2, "oxygen_bond_angstrom": 2.085, "share_of_its_oxygens_on_Si": 0.22, "share_of_its_oxygens_on_Hf": 0.74}}, "Si_O_Si_bridges": 41, "oxygens_on_one_Si": 14, "O_O_bonds": 0}, "structure_from_the_learned_potentials": {"cell_angstrom": [10.5, 10.5, 29.0], "elements": "Si O O Si O O Si O O O O O O O O O O O Si Si O Si O O O O Si Si O O Si O O Si Si O Si O Si Si O O O O Si Si O O O O O O O Si Si O O O Si Si Si O O Si O O O Si O O O Si O Hf Hf O Hf O O O Hf O O Hf O O O O O O Hf Hf Hf O O O O Hf O Hf Hf O O Hf Hf O O Hf O Hf Hf O Hf O Hf O Hf O O O O O Hf O O Hf O O O Hf O O O O O O O O O O O Hf O Hf Zr Zr Y O O O O O Y O O O O O Zr O Zr O Zr O Zr O O", "tags": "11011001011100100110111101100100010001010000011110010010001101101000101011122212211221222112121122221112122112222112111122112212112121122122111211111111111111111111111", "positions_angstrom": [[6.565, 0.573, 11.385], [3.231, 6.455, 9.867], [6.627, 9.704, 5.313], [2.204, 1.551, 12.053], [10.382, 6.123, 10.818], [6.718, 4.893, 7.507], [4.509, 2.993, 8.22], [5.888, 2.948, 9.078], [7.6, 8.615, 7.605], [2.545, 10.496, 12.378], [3.403, 2.368, 12.856], [8.621, 2.498, 17.592], [5.556, 5.339, 5.17], [1.045, 4.351, 5.83], [3.928, 9.697, 9.721], [8.348, 3.036, 8.17], [1.243, 9.675, 5.444], [7.614, 4.756, 10.046], [4.221, 5.81, 11.062], [0.204, 8.68, 6.22], [5.992, 3.406, 12.94], [7.165, 6.188, 10.726], [5.238, 1.53, 11.275], [0.702, 8.752, 10.409], [4.457, 6.346, 7.289], [7.4, 6.016, 12.308], [4.719, 2.884, 12.081], [7.862, 9.688, 6.39], [9.864, 2.401, 6.133], [10.444, 3.366, 10.449], [4.021, 10.445, 8.33], [7.293, 3.114, 5.722], [2.915, 6.08, 5.196], [0.87, 2.324, 9.592], [3.371, 5.82, 8.352], [4.822, 3.277, 6.64], [7.117, 3.914, 8.75], [8.991, 9.747, 9.539], [1.555, 5.878, 6.086], [0.149, 4.611, 11.463], [3.652, 4.265, 8.769], [3.831, 10.454, 5.209], [1.917, 5.953, 7.667], [3.85, 1.557, 8.419], [6.113, 4.17, 6.168], [6.645, 0.378, 14.45], [6.644, 9.947, 10.185], [1.456, 7.588, 12.458], [8.29, 7.506, 15.173], [1.891, 1.73, 6.062], [5.171, 9.845, 7.348], [2.192, 2.08, 10.51], [8.015, 0.734, 6.878], [0.844, 2.901, 6.567], [0.147, 7.6, 11.514], [9.223, 9.119, 5.712], [2.683, 10.059, 7.494], [0.941, 3.118, 8.18], [0.044, 9.714, 9.212], [7.638, 8.939, 9.271], [2.395, 0.167, 6.007], [4.291, 4.218, 11.258], [9.431, 7.885, 12.514], [8.362, 2.306, 6.699], [0.441, 0.778, 9.265], [4.749, 7.971, 5.29], [0.517, 7.113, 5.829], [4.431, 6.442, 5.675], [7.779, 7.487, 9.982], [0.293, 8.938, 7.827], [9.441, 4.414, 12.592], [5.069, 9.499, 5.749], [10.215, 0.228, 20.085], [6.072, 2.052, 19.661], [9.246, 2.19, 19.463], [3.759, 9.103, 22.011], [4.876, 7.354, 22.3], [6.241, 0.352, 23.772], [4.778, 7.42, 20.181], [3.757, 5.608, 22.011], [4.874, 0.353, 22.297], [9.979, 3.991, 20.143], [2.921, 2.18, 16.2], [7.54, 9.097, 23.401], [3.759, 2.105, 22.009], [0.845, 1.864, 12.841], [9.009, 5.6, 22.012], [6.285, 2.097, 21.814], [8.684, 0.347, 23.822], [0.478, 7.89, 16.85], [2.207, 5.985, 13.611], [2.291, 9.102, 23.404], [4.85, 5.581, 19.285], [3.435, 3.855, 23.824], [4.074, 4.245, 17.868], [4.906, 3.768, 20.178], [8.684, 3.846, 23.821], [4.873, 3.856, 22.297], [8.688, 7.349, 23.828], [7.536, 2.097, 23.398], [2.427, 8.179, 17.044], [9.646, 10.332, 17.723], [2.098, 10.198, 16.61], [2.288, 2.104, 23.4], [8.858, 6.297, 13.657], [0.992, 3.854, 23.773], [9.01, 9.097, 22.011], [4.028, 9.169, 19.629], [4.954, 0.321, 20.203], [10.128, 7.349, 22.303], [10.124, 3.849, 22.298], [1.039, 9.092, 21.82], [7.539, 5.598, 23.401], [0.623, 2.212, 18.408], [1.171, 0.222, 18.527], [3.44, 7.356, 23.83], [2.437, 3.052, 17.873], [2.1, 9.007, 19.095], [7.6, 1.818, 14.41], [2.959, 1.175, 18.645], [6.287, 9.095, 21.816], [6.247, 7.349, 23.774], [4.239, 0.662, 16.849], [1.586, 4.628, 16.915], [6.242, 3.852, 23.772], [2.288, 5.604, 23.403], [4.379, 9.292, 17.665], [1.035, 2.097, 21.816], [9.171, 7.379, 20.097], [10.247, 4.618, 16.118], [6.286, 5.599, 21.815], [8.083, 8.244, 17.733], [1.036, 5.598, 21.818], [3.318, 4.669, 14.531], [5.581, 1.694, 17.776], [3.434, 0.355, 23.822], [9.008, 2.096, 22.008], [5.687, 5.982, 16.127], [0.997, 7.348, 23.779], [0.993, 0.354, 23.773], [0.266, 5.832, 14.551], [3.797, 5.48, 16.228], [6.721, 5.844, 18.709], [10.124, 0.348, 22.298], [8.666, 9.314, 19.441], [8.894, 1.387, 16.057], [3.029, 8.725, 11.33], [3.82, 6.678, 12.358], [3.49, 6.691, 17.998], [1.556, 4.721, 12.203], [7.613, 10.191, 15.57], [5.172, 0.52, 15.068], [1.45, 1.231, 14.768], [6.554, 10.366, 12.893], [7.592, 3.42, 19.778], [8.32, 4.957, 15.221], [9.158, 5.404, 17.721], [10.342, 2.72, 15.438], [8.561, 5.401, 19.742], [10.208, 0.015, 15.209], [7.888, 3.076, 12.814], [7.805, 1.659, 11.482], [7.493, 6.315, 16.732], [5.598, 6.357, 10.437], [9.415, 8.877, 16.188], [7.694, 0.643, 19.637], [2.85, 7.141, 15.374]]}, "structure_after_r2SCAN": {"cell_angstrom": [10.5, 10.5, 29.0], "elements": "Si O O Si O O Si O O O O O O O O O O O Si Si O Si O O O O Si Si O O Si O O Si Si O Si O Si Si O O O O Si Si O O O O O O O Si Si O O O Si Si Si O O Si O O O Si O O O Si O Hf Hf O Hf O O O Hf O O Hf O O O O O O Hf Hf Hf O O O O Hf O Hf Hf O O Hf Hf O O Hf O Hf Hf O Hf O Hf O Hf O O O O O Hf O O Hf O O O Hf O O O O O O O O O O O Hf O Hf Zr Zr Y O O O O O Y O O O O O Zr O Zr O Zr O Zr O O", "tags": "11011001011100100110111101100100010001010000011110010010001101101000101011122212211221222112121122221112122112222112111122112212112121122122111211111111111111111111111", "positions_angstrom": [[6.62, 0.517, 11.322], [3.254, 6.442, 9.867], [6.627, 9.704, 5.313], [2.255, 1.525, 11.988], [10.442, 6.1, 10.748], [6.718, 4.893, 7.507], [4.509, 2.993, 8.22], [5.888, 2.948, 9.072], [7.6, 8.615, 7.605], [2.588, 10.47, 12.342], [3.466, 2.316, 12.796], [8.816, 2.508, 17.454], [5.556, 5.339, 5.17], [1.045, 4.351, 5.83], [3.939, 9.689, 9.713], [8.348, 3.036, 8.17], [1.243, 9.675, 5.444], [7.639, 4.732, 10.046], [4.257, 5.765, 11.043], [0.204, 8.68, 6.22], [6.1, 3.337, 12.862], [7.183, 6.166, 10.716], [5.29, 1.468, 11.239], [0.738, 8.736, 10.391], [4.457, 6.346, 7.289], [7.416, 6.033, 12.293], [4.793, 2.834, 12.044], [7.862, 9.688, 6.39], [9.864, 2.401, 6.133], [10.437, 3.325, 10.428], [4.021, 10.445, 8.33], [7.293, 3.114, 5.722], [2.915, 6.08, 5.196], [0.876, 2.298, 9.576], [3.371, 5.82, 8.352], [4.822, 3.277, 6.64], [7.117, 3.914, 8.75], [9.006, 9.708, 9.554], [1.555, 5.878, 6.086], [0.185, 4.592, 11.405], [3.652, 4.265, 8.769], [3.831, 10.454, 5.209], [1.917, 5.953, 7.667], [3.85, 1.557, 8.419], [6.113, 4.17, 6.168], [6.751, 0.285, 14.352], [6.643, 9.902, 10.116], [1.523, 7.537, 12.409], [8.374, 7.451, 15.124], [1.891, 1.73, 6.062], [5.171, 9.845, 7.348], [2.224, 2.066, 10.451], [8.015, 0.734, 6.878], [0.844, 2.901, 6.567], [0.209, 7.562, 11.475], [9.223, 9.119, 5.712], [2.683, 10.059, 7.494], [0.941, 3.118, 8.18], [0.057, 9.695, 9.222], [7.66, 8.899, 9.259], [2.395, 0.167, 6.007], [4.352, 4.173, 11.232], [9.501, 7.828, 12.482], [8.362, 2.306, 6.699], [0.436, 0.762, 9.247], [4.749, 7.971, 5.29], [0.517, 7.113, 5.829], [4.431, 6.442, 5.675], [7.808, 7.446, 9.949], [0.293, 8.938, 7.827], [9.479, 4.407, 12.53], [5.069, 9.499, 5.749], [10.422, 0.172, 19.937], [6.291, 2.006, 19.478], [9.451, 2.155, 19.336], [4.081, 9.062, 21.837], [5.198, 7.313, 22.126], [6.563, 0.31, 23.598], [4.996, 7.404, 20.007], [4.08, 5.567, 21.837], [5.196, 0.312, 22.123], [10.204, 3.956, 19.979], [3.058, 2.118, 16.076], [7.862, 9.056, 23.226], [4.081, 2.064, 21.835], [0.89, 1.828, 12.756], [9.331, 5.559, 21.838], [6.608, 2.056, 21.64], [9.006, 0.306, 23.648], [0.619, 7.875, 16.78], [2.245, 5.914, 13.57], [2.613, 9.06, 23.23], [4.976, 5.535, 19.164], [3.757, 3.814, 23.65], [4.189, 4.186, 17.761], [5.158, 3.721, 20.019], [9.006, 3.805, 23.647], [5.196, 3.815, 22.123], [9.011, 7.308, 23.654], [7.858, 2.056, 23.224], [2.578, 8.111, 16.939], [9.751, 10.295, 17.61], [2.252, 10.133, 16.457], [2.61, 2.063, 23.225], [8.908, 6.246, 13.62], [1.314, 3.813, 23.599], [9.333, 9.056, 21.837], [4.19, 9.143, 19.504], [5.183, 0.276, 20.029], [10.45, 7.308, 22.129], [10.446, 3.808, 22.124], [1.362, 9.051, 21.646], [7.861, 5.557, 23.226], [0.771, 2.121, 18.236], [1.319, 0.14, 18.351], [3.762, 7.315, 23.656], [2.567, 2.986, 17.747], [2.263, 8.954, 18.964], [7.69, 1.721, 14.302], [3.109, 1.098, 18.51], [6.609, 9.054, 21.642], [6.569, 7.308, 23.6], [4.379, 0.606, 16.72], [1.679, 4.529, 16.777], [6.564, 3.811, 23.598], [2.61, 5.563, 23.229], [4.514, 9.229, 17.528], [1.358, 2.056, 21.642], [9.372, 7.334, 19.97], [10.312, 4.5, 16.052], [6.609, 5.558, 21.641], [8.21, 8.196, 17.672], [1.359, 5.557, 21.644], [3.407, 4.605, 14.417], [5.756, 1.641, 17.598], [3.757, 0.314, 23.648], [9.33, 2.055, 21.834], [5.786, 5.939, 16.025], [1.319, 7.307, 23.605], [1.315, 0.312, 23.599], [0.329, 5.755, 14.497], [3.912, 5.404, 16.115], [6.856, 5.781, 18.619], [10.447, 0.307, 22.124], [8.826, 9.266, 19.365], [8.996, 1.304, 15.967], [3.106, 8.685, 11.336], [3.88, 6.631, 12.341], [3.599, 6.621, 17.88], [1.609, 4.682, 12.11], [7.701, 10.109, 15.484], [5.259, 0.432, 14.914], [1.543, 1.141, 14.67], [6.666, 10.261, 12.796], [7.805, 3.384, 19.628], [8.395, 4.888, 15.155], [9.282, 5.382, 17.621], [10.417, 2.628, 15.292], [8.731, 5.353, 19.648], [10.308, -0.069, 15.118], [7.996, 2.988, 12.733], [7.867, 1.593, 11.386], [7.582, 6.26, 16.676], [5.621, 6.314, 10.389], [9.526, 8.804, 16.116], [7.896, 0.629, 19.505], [2.948, 7.067, 15.262]]}, "run_times": ["melt and quench of 2 cells with the learned potential PET-MAD, 64 runs (167 atoms): 2,131 to 6,857 s each on 4 vCPUs (AMD EPYC, Intel Xeon).", "r²SCAN relaxation, 127 runs (167 atoms): 118 to 1,053 s each on 16 vCPUs (AMD EPYC, Intel Xeon).", "HSE06 single point, 4 runs (167 atoms): 379 to 1,100 s each on 16 vCPUs (AMD EPYC)."]}